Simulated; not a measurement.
{"formula": "RbZnBe3F9", "space_group": "P-6c2", "property": "infrared spectrum", "method": {"name": "r²SCAN, from the harmonic vibrations at Γ and the Born charges", "program": "dft", "known_error": "In our tests of r²SCAN on 200 measured infrared and Raman lines of 41 crystals, half of the frequencies were within 1.6% and nine in ten within 7%, soft ones worst, but no intensity was compared with a measurement."}, "notes": ["By symmetry, the optical modes are 7A1′ + 12E″, seen in Raman spectra alone; 6A2″, seen in infrared spectra alone; 15E′, seen in both Raman and infrared spectra; and 5A1″ + 9A2′, seen in neither.", "Only a few kinds of bond are examined in naming a mode's motion, so it may also stretch others.", "The lines are at their harmonic, transverse frequencies. Stability away from Γ wasn't calculated. Intensities are areas, averaged over directions and for a mole of the formula as it's written. A relative one has the largest as 100, and is null where symmetry forbids the line. Brackets give the direction of the field that is absorbed. Only the main shares of the kinetic energy are given.", "The remaining notes are on the crystal's structure and ground state.", "The gap of a halide in r²SCAN is typically 25 to 35% too narrow, by our tests."], "values": {"infrared_active_lines": 21, "strongest_line_cm-1": 744, "its_intensity_km_per_mol": 2151, "total_intensity_km_per_mol": 5167, "highest_polar_longitudinal_frequency_cm-1": 984, "lines": [{"frequency_cm-1": 53, "symmetry": "A2′", "relative_intensity": null, "raman_active": false, "kinetic_energy": "Rb 85%"}, {"frequency_cm-1": 55, "symmetry": "A2″ (∥ c)", "relative_intensity": 0, "raman_active": false, "kinetic_energy": "Rb 71%, F 17%"}, {"frequency_cm-1": 55, "symmetry": "E″", "relative_intensity": null, "raman_active": true, "kinetic_energy": "F 71%, Rb 26%", "motion": "turns Be₃F₉ groups"}, {"frequency_cm-1": 72, "symmetry": "E″", "relative_intensity": null, "raman_active": true, "kinetic_energy": "Rb 45%, F 43%"}, {"frequency_cm-1": 85, "symmetry": "A2″ (∥ c)", "relative_intensity": 0, "raman_active": false, "kinetic_energy": "F 96%", "motion": "bends Be₃F₉ groups"}, {"frequency_cm-1": 101, "symmetry": "E′ (⊥ c)", "relative_intensity": 2, "raman_active": true, "kinetic_energy": "Rb 65%, F 25%"}, {"frequency_cm-1": 103, "symmetry": "E″", "relative_intensity": null, "raman_active": true, "kinetic_energy": "F 74%", "motion": "bends Be₃F₉ groups"}, {"frequency_cm-1": 111, "symmetry": "E′ (⊥ c)", "relative_intensity": 0, "raman_active": true, "kinetic_energy": "F 79%", "motion": "shifts Be₃F₉ groups"}, {"frequency_cm-1": 118, "symmetry": "A1″", "relative_intensity": null, "raman_active": false, "kinetic_energy": "F 97%", "motion": "bends Be₃F₉ groups"}, {"frequency_cm-1": 138, "symmetry": "A2′", "relative_intensity": null, "raman_active": false, "kinetic_energy": "F 61%, Zn 19%"}, {"frequency_cm-1": 139, "symmetry": "E″", "relative_intensity": null, "raman_active": true, "kinetic_energy": "F 90%", "motion": "bends Be₃F₉ groups"}, {"frequency_cm-1": 144, "symmetry": "E″", "relative_intensity": null, "raman_active": true, "kinetic_energy": "F 69%, Zn 23%", "motion": "turns Be₃F₉ groups"}, {"frequency_cm-1": 168, "symmetry": "A1″", "relative_intensity": null, "raman_active": false, "kinetic_energy": "F 91%", "motion": "shifts Be₃F₉ groups"}, {"frequency_cm-1": 168, "symmetry": "E″", "relative_intensity": null, "raman_active": true, "kinetic_energy": "F 63%, Zn 30%"}, {"frequency_cm-1": 177, "symmetry": "E′ (⊥ c)", "relative_intensity": 3, "raman_active": true, "kinetic_energy": "F 57%, Zn 38%"}, {"frequency_cm-1": 187, "symmetry": "A1′", "relative_intensity": null, "raman_active": true, "kinetic_energy": "F 91%", "motion": "turns Be₃F₉ groups"}, {"frequency_cm-1": 188, "symmetry": "A2″ (∥ c)", "relative_intensity": 7, "raman_active": false, "kinetic_energy": "Zn 54%, F 44%"}, {"frequency_cm-1": 201, "symmetry": "A2′", "relative_intensity": null, "raman_active": false, "kinetic_energy": "Zn 54%, F 43%"}, {"frequency_cm-1": 204, "symmetry": "E′ (⊥ c)", "relative_intensity": 0, "raman_active": true, "kinetic_energy": "F 95%", "motion": "bends Be₃F₉ groups"}, {"frequency_cm-1": 227, "symmetry": "E′ (⊥ c)", "relative_intensity": 4, "raman_active": true, "kinetic_energy": "F 81%, Zn 16%", "motion": "bends Be₃F₉ groups"}, {"frequency_cm-1": 258, "symmetry": "A2′", "relative_intensity": null, "raman_active": false, "kinetic_energy": "F 77%", "motion": "bends Be₃F₉ groups"}, {"frequency_cm-1": 262, "symmetry": "E″", "relative_intensity": null, "raman_active": true, "kinetic_energy": "F 96%", "motion": "bends Be₃F₉ groups"}, {"frequency_cm-1": 262, "symmetry": "A1′", "relative_intensity": null, "raman_active": true, "kinetic_energy": "F 91%", "motion": "bends Be₃F₉ groups"}, {"frequency_cm-1": 264, "symmetry": "E′ (⊥ c)", "relative_intensity": 0, "raman_active": true, "kinetic_energy": "F 99%", "motion": "bends Be₃F₉ groups"}, {"frequency_cm-1": 270, "symmetry": "A2″ (∥ c)", "relative_intensity": 1, "raman_active": false, "kinetic_energy": "F 91%", "motion": "bends Be₃F₉ groups"}, {"frequency_cm-1": 279, "symmetry": "E″", "relative_intensity": null, "raman_active": true, "kinetic_energy": "F 87%", "motion": "bends Be₃F₉ groups"}, {"frequency_cm-1": 280, "symmetry": "A1″", "relative_intensity": null, "raman_active": false, "kinetic_energy": "F 100%", "motion": "bends Be₃F₉ groups"}, {"frequency_cm-1": 285, "symmetry": "E′ (⊥ c)", "relative_intensity": 8, "raman_active": true, "kinetic_energy": "F 84%", "motion": "bends Be₃F₉ groups"}, {"frequency_cm-1": 348, "symmetry": "E′ (⊥ c)", "relative_intensity": 5, "raman_active": true, "kinetic_energy": "F 83%, Be 16%", "motion": "bends Be₃F₉ groups"}, {"frequency_cm-1": 369, "symmetry": "E″", "relative_intensity": null, "raman_active": true, "kinetic_energy": "F 90%", "motion": "bends Be₃F₉ groups"}, {"frequency_cm-1": 375, "symmetry": "E′ (⊥ c)", "relative_intensity": 0, "raman_active": true, "kinetic_energy": "F 77%, Be 16%", "motion": "bends Be₃F₉ groups"}, {"frequency_cm-1": 406, "symmetry": "A2′", "relative_intensity": null, "raman_active": false, "kinetic_energy": "F 99%", "motion": "bends Be₃F₉ groups"}, {"frequency_cm-1": 407, "symmetry": "A1′", "relative_intensity": null, "raman_active": true, "kinetic_energy": "F 98%", "motion": "bends Be₃F₉ groups"}, {"frequency_cm-1": 410, "symmetry": "E″", "relative_intensity": null, "raman_active": true, "kinetic_energy": "F 78%", "motion": "bends Be₃F₉ groups"}, {"frequency_cm-1": 416, "symmetry": "A2′", "relative_intensity": null, "raman_active": false, "kinetic_energy": "F 77%, Be 23%", "motion": "bends Be₃F₉ groups"}, {"frequency_cm-1": 421, "symmetry": "A1′", "relative_intensity": null, "raman_active": true, "kinetic_energy": "F 80%, Be 20%", "motion": "bends Be₃F₉ groups"}, {"frequency_cm-1": 431, "symmetry": "A2″ (∥ c)", "relative_intensity": 0, "raman_active": false, "kinetic_energy": "F 85%", "motion": "bends Be₃F₉ groups"}, {"frequency_cm-1": 457, "symmetry": "A1″", "relative_intensity": null, "raman_active": false, "kinetic_energy": "F 89%", "motion": "bends Be₃F₉ groups"}, {"frequency_cm-1": 507, "symmetry": "A2′", "relative_intensity": null, "raman_active": false, "kinetic_energy": "F 78%", "motion": "stretches Be–F symmetrically"}, {"frequency_cm-1": 519, "symmetry": "A1′", "relative_intensity": null, "raman_active": true, "kinetic_energy": "F 82%, Be 18%", "motion": "stretches Be–F symmetrically"}, {"frequency_cm-1": 591, "symmetry": "E′ (⊥ c)", "relative_intensity": 7, "raman_active": true, "kinetic_energy": "F 90%", "motion": "stretches Be–F"}, {"frequency_cm-1": 603, "symmetry": "E′ (⊥ c)", "relative_intensity": 5, "raman_active": true, "kinetic_energy": "F 90%", "motion": "stretches Be–F"}, {"frequency_cm-1": 673, "symmetry": "A2′", "relative_intensity": null, "raman_active": false, "kinetic_energy": "Be 62%, F 38%", "motion": "stretches Be–F antisymmetrically"}, {"frequency_cm-1": 673, "symmetry": "A1′", "relative_intensity": null, "raman_active": true, "kinetic_energy": "Be 62%, F 38%", "motion": "stretches Be–F antisymmetrically"}, {"frequency_cm-1": 734, "symmetry": "E′ (⊥ c)", "relative_intensity": 13, "raman_active": true, "kinetic_energy": "Be 70%, F 30%", "motion": "stretches Be–F"}, {"frequency_cm-1": 744, "symmetry": "E′ (⊥ c)", "relative_intensity": 100, "raman_active": true, "kinetic_energy": "Be 69%, F 30%", "motion": "stretches Be–F"}, {"frequency_cm-1": 823, "symmetry": "E′ (⊥ c)", "relative_intensity": 9, "raman_active": true, "kinetic_energy": "Be 85%", "motion": "stretches Be–F"}, {"frequency_cm-1": 833, "symmetry": "E′ (⊥ c)", "relative_intensity": 2, "raman_active": true, "kinetic_energy": "Be 84%, F 16%", "motion": "stretches Be–F"}, {"frequency_cm-1": 837, "symmetry": "E″", "relative_intensity": null, "raman_active": true, "kinetic_energy": "Be 82%, F 18%", "motion": "stretches Be–F antisymmetrically"}, {"frequency_cm-1": 859, "symmetry": "E″", "relative_intensity": null, "raman_active": true, "kinetic_energy": "Be 80%, F 20%", "motion": "stretches Be–F antisymmetrically"}, {"frequency_cm-1": 860, "symmetry": "A2″ (∥ c)", "relative_intensity": 71, "raman_active": false, "kinetic_energy": "Be 82%, F 18%", "motion": "stretches Be–F antisymmetrically"}, {"frequency_cm-1": 879, "symmetry": "A2′", "relative_intensity": null, "raman_active": false, "kinetic_energy": "Be 83%, F 17%", "motion": "stretches Be–F symmetrically"}, {"frequency_cm-1": 898, "symmetry": "A1′", "relative_intensity": null, "raman_active": true, "kinetic_energy": "Be 80%, F 20%", "motion": "stretches Be–F symmetrically"}, {"frequency_cm-1": 993, "symmetry": "A1″", "relative_intensity": null, "raman_active": false, "kinetic_energy": "Be 77%, F 23%", "motion": "stretches Be–F antisymmetrically"}]}, "structure": {"cell": {"a": 6.675, "c": 9.674}, "sites": [["Rb", "2a", 0, 0, 0], ["Zn", "2c", "1/3", "2/3", 0], ["Be", "6k", 0.4561, 0.0559, 0.25], ["F", "6k", 0.4249, 0.2766, 0.25], ["F", "12l", 0.0817, 0.4213, 0.1192]], "relaxed_in": "r²SCAN", "starting_structure": "a calculated one from the Materials Project"}, "ground_state": {"method": "r²SCAN", "program": "dft", "energy_above_hull_meV_per_atom": 0, "magnetic_order": "none"}, "notes_on_the_results": {"notes": ["The Born charges, as means over directions and each element's atoms, are 1.22 for Rb, 2.19 for Zn, 1.85 for Be and −1.00 for F. A line's dipole needn't follow from the mean Born charges, since their principal values run from −1.49 to −0.64 for F."]}, "run_times": {"this_property": ["r²SCAN DFPT Γ-point phonons, permittivity and Born charges with their ground state (28 atoms, 48 k-points, further k-points of its own for the field's response): 1.8 min on 16 vCPUs (Intel Xeon)."]}}